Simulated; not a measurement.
{"formula": "Sr2CoTaO6", "space_group": "Fm-3m", "property": "point defect", "of": {"defect": "La on Sr's site"}, "method": {"name": "r²SCAN supercell at one k-point, searched from several starting structures in PBEsol, corrected for its size, and set against HSE06's band edges", "program": "VASP 6.6.1, with our DFT code for the band edges and the permittivity, and pydefect 0.10.1 for the correction"}, "notes": ["Charges from +1 to −1 were calculated, in a supercell of 60 atoms whose images lie 9.5 Å apart. There, at one mean-value k-point, away from Γ, VASP relaxed ten defect structures with PBEsol, and then, with r²SCAN, the best at each charge that the defect held. A relaxation stops, often at its first step in the second functional, once it is predicted to gain under 4 meV more in the first or 8 meV in the second, and that gain is counted. One that runs out of steps may have up to 50 meV left. The size correction (after Kumagai and Oba) uses a static permittivity of 21.", "Only the nearest neighbours are listed, so longer bonds may be left out. The host's Co may turn high-spin beside a defect, which wasn't sought, so lower states may have been missed. HSE06 may make the gap of a non-magnetic compound of Co far too wide, as it does pyrite's by over 1 eV, so levels may lie nearer one edge or both than is given. The edges' error also passes into the formation energies of charged states, and of those with a shallow or localised carrier.", "The remaining notes are on the crystal's structure and ground state.", "The gap in r²SCAN is typically 20 to 30% too narrow, by our tests."], "caution": "Some of these results are doubtful; see the notes after them.", "structure": {"cell": {"a": 7.765}, "sites": [["Sr", "8c", 0.25, 0.25, 0.25], ["Co", "4a", 0, 0, 0], ["Ta", "4b", 0.5, 0.5, 0.5], ["O", "24e", 0.2461, 0, 0]], "relaxed_in": "r²SCAN", "starting_structure": "a calculated one from the Open Quantum Materials Database"}, "values": {"host_band_gap_eV": 3.98, "stable_charges": [1, 0], "further_charges_may_be_stable": true, "transition_levels": [{"charges": "+1/0", "above_valence_band_eV": 3.58, "below_conduction_band_eV": 0.4}], "formation_energy_with_fermi_level_at_valence_band_top_eV": {"+1": -2.62, "0": 0.95}, "formation_energy_with_fermi_level_in_mid_gap_eV": -0.63, "growth_for_these_energies": {"favours_the_defect": "most", "chemical_potentials_from_elements_at_0_K_eV": {"La": -5.77, "Sr": -3.95}, "in_equilibrium_with": ["elemental Co", "solid Sr₅Ta₄O₁₅ from the Materials Project", "solid Co₃O₄ from the Materials Project", "solid La₃TaO₇ from the Materials Project"]}, "unpaired_electrons": {"+1": 0, "0": 1}, "capture_of_a_carrier": {"charge_before": 0, "captures": "hole", "zero_phonon_line_eV": 3.57, "relaxation_energy_eV": 0.68, "mean_phonon_energy_meV": 91, "huang_rhys_factor": 7.4, "classical_barrier_to_nonradiative_capture_eV": 3.1, "emission_peak_if_radiative_eV": 2.9, "emission_width_at_300_K_eV": 0.6}}, "ground_state": {"method": "r²SCAN", "program": "our DFT code", "energy_above_hull_meV_per_atom": 0, "magnetic_order": "none"}, "notes_on_the_results": {"notes": ["Aligned by the mean electrostatic potential, HSE06's valence-band top lies 1.56 eV below r²SCAN's, and its conduction-band bottom 0.79 eV above r²SCAN's, whose gap is 1.62 eV with the supercell's settings. These values leave out spin–orbit coupling, which narrows the ground state's gap by 0.03 eV. Unless it is said below, a deep level stays put while those edges move, so its depth changes by that edge's shift.", "At the level (+1/0) the electron is localised on a single Co (one with 6 O neighbours), though it is at the point of spreading. Its energy is taken from the orbital that it fills, in the distorted cell with that orbital empty, since r²SCAN would spread it out, and moves with the conduction-band bottom from r²SCAN to HSE06. It isn't known whether the defect can turn negative, since no starting structure put a second electron into the first one's distortion.", "At a charge of +1, it has 12 O at 2.68 to 2.71 Å, where Sr had 12 O at 2.75 Å. At a charge of 0 the defect has the localised electron. 68% of its orbital is on one Co. The Co's 6 bonds to O, of 1.91 Å, lengthen by between 0.02 and 0.11 Å.", "At a charge of 0 the defect can capture a hole from the valence-band top, which frees 3.57 eV. The atoms then move, by 1.4 amu^½ Å in mass-weighted distance, and give 0.68 eV to phonons, so the emission peaks at 2.90 eV. Of that relaxation, 0.26 eV is the correction for the cell's size, mostly for the ions' polarisation beyond it. The motion and its forces are only those within the cell. By the forces that set off that motion, the phonons' mean energy is 91 meV, and so the Huang–Rhys factor is 7.4. That makes the band 0.59 eV wide at half its height in the cold, and 0.60 eV at 300 K. The two states' parabolas cross 3.1 eV up, which is the classical barrier to capture without light. Any error in HSE06's gap passes into these energies. Stiff modes rule the phonons' mean energy, so the Huang–Rhys factor is a lower bound. The hole is taken from its band's edge, though by this method it first traps itself in this crystal, by 0.30 eV, which would lower the zero-phonon line by as much. In our tests in GaN, this method's emission peaks were 0.15 to 0.9 eV too low.", "Where La has a partly filled d or f shell, its levels are less sure, since r²SCAN misplaces such a shell. At a charge of −1 the extra electrons spread widely from each of the search's usual starting structures that settled in PBEsol, whose conduction band lies too low. So four distorted starting structures were relaxed again at a k-point where that band lies 0.19 eV higher. None gave a settled structure with those electrons localised in the gap. A DX centre isn't ruled out.", "Whether the perfect crystal traps an electron as deeply isn't known.", "O₂ is taken as no richer than at 1000 K and 1 bar, and all else is at 0 K. With the Fermi level less than 2.62 eV above the valence-band top its energy is below zero, so it would form until it had pushed the Fermi level back."], "on_the_method": {"known_error": "Twenty donors' levels were 0.15 eV from measured ones on average, but the seven deeper than 0.1 eV were 0.4 off and the worst 1.4; formation energies were 0.5 eV off for Schottky and Frenkel pairs, nearly all in halides, and a like calculation of neutral oxygen vacancies was 0.8 eV off."}}, "run_times": {"this_property": ["Our DFT code, r²SCAN single point (10 atoms, 5×5×5 k-mesh): 5 s on 4 vCPUs (AMD EPYC).", "Our DFT code, HSE06 single point with band energies (10 atoms, 5×5×5 k-mesh, bands at 1 k-point): 11 s on 16 vCPUs (AMD EPYC).", "Our DFT code, r²SCAN single point with band energies (10 atoms, 6×6×6 k-mesh, bands at 4 k-points): 6 s on 4 vCPUs (AMD EPYC).", "Our DFT code, r²SCAN DFPT Γ-point phonons, permittivity and Born charges with their ground state (10 atoms, 5×5×5 k-mesh, further k-points of its own for the field's response): 27 s on 16 vCPUs (AMD EPYC).", "pydefect, finite-size charge corrections, 15 runs: 2 to 4 s each on 4 vCPUs (AMD EPYC), summing to 40 s.", "Its runs, timed or not, include those on the perfect crystal, and any on an element, but not those behind its hull of competing phases."]}}